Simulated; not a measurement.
{"formula": "Zr3IrAu2Al3", "space_group": "P-62m", "property": "optical response and colour of a metal", "method": {"name": "r²SCAN", "program": "dft", "known_error": "In our tests on 21 metals, its reflectance near 633 nm missed the measured one by 4 percentage points in the median, but by 19 to 28 in copper, TiN and AuAl₂, and in an earlier test by 38 in VN."}, "notes": ["The spectrum is that of independent particles, without local fields or spin–orbit coupling. The free electrons' damping isn't calculated, but taken as 0.1 eV. The transitions between bands are smeared by 0.1 eV, and their lifetimes, which would smooth peaks and dips, are left out.", "A reflectance is a flat surface's at normal incidence, and the colour is that of its mirror reflection in daylight. They and ε are means over polarisations. The film is free-standing and has that mean ε, and the sunlight is AM1.5G. The sphere is far smaller than the wavelength, and a value for a range is a mean over photon energy.", "r²SCAN puts the filled d bands of Au too high, so any transitions from them begin too low, in a true metal by some tenths of an eV.", "The lowest plasmon is taken as the first energy at which ε₁ rises through zero with an ε₂ under 2, or under 5 if that zero is sharp. The strongest peak of energy loss can lie far higher. Over 8 eV ε₁ often grazes zero, so the plasmon can be many eV wide, and another zero could have counted. Its energy hasn't been tested against measurement."], "structure": {"cell": {"a": 6.762, "c": 4.124}, "sites": [["Zr", "3f", 0.4072, 0, 0], ["Ir", "1a", 0, 0, 0], ["Au", "2d", "1/3", "2/3", 0.5], ["Al", "3g", 0.7601, 0, 0.5]], "relaxed_in": "r²SCAN", "starting_structure": "a calculated one from the Open Quantum Materials Database"}, "values": {"unscreened_plasma_energy_of_free_electrons_eV": 2.68, "least_unscreened_plasma_energy_over_polarisations_eV": 2.06, "polarisation_of_plasmon_and_onset": "along c", "lowest_plasmon_eV": 15.78, "interband_onset_eV": null, "reflectance_percent": {"450 nm": 49, "550 nm": 51, "633 nm": 49, "650 nm": 49}, "permittivity_at_633_nm": {"ε1": 5.3, "ε2": 21}, "interband_ε2": {"0.5 eV": 38, "0.75 eV": 35, "1 eV": 33, "1.25 eV": 24, "1.5 eV": 27, "2 eV": 21, "3 eV": 12, "5 eV": 9.5}, "colour_CIELAB": {"L*": 76, "a*": 0, "b*": 1, "C*": 1}, "sunlight_absorbed_by_an_opaque_piece_percent": 47, "daylight_through_a_10_nm_film_percent": 24, "width_of_hyperbolic_range_eV": 0.0, "absorption_of_a_small_sphere_in_water_um2_per_um3": {"400 to 700 nm": 15, "700 to 1350 nm": 5.2}, "mean_interband_ε2_from_800_to_2500_nm": 31}, "ground_state": {"method": "r²SCAN", "program": "dft", "energy_above_hull_meV_per_atom": 0, "magnetic_order": "none"}, "notes_on_the_results": {"notes": ["The free electrons' plasma energy is 2.68 eV (2.1 across c and 3.6 along c). The plasmon is given for light polarised along c, where the crystal conducts best. That polarisation's ε₁ first rises through zero at 1.23 eV, but with an ε₂ of 17 that is too damped to count as a plasmon. The lowest zero that is sharp, or has little loss, is the plasmon at 15.78 eV.", "Up to 8 eV, the mean ε₂ of the transitions between bands has local peaks of 15 at 3.6 eV, 14 at 4.6 eV and 10 at 6.8 eV. For light polarised along c, the ε₂ of the transitions between bands is already over 1 at 0.3 eV, the lowest energy that is looked at, so no onset is given. A clear window, in which it stays under 1 just above the plasmon, is looked for only where the plasmon lies under 5 eV.", "At 633 nm, by axis, ε is 6.1 + 25i across c and 3.6 + 11i along c. Depending on the polarisation, it reflects 54% across c and 39% along c, a contrast of 15 points.", "Between 0.5 and 5 eV, a small sphere of it in water absorbs with its most prominent peak at 3.98 eV, where its cross-section for each volume is 40 μm² per μm³ and ε is −0.27 + 8.0i for the polarisation that absorbs most. By 5 eV that cross-section has risen further, to 49. The sphere's plasmon needs ε₁ near −3.5 and a small ε₂.", "From 0.43 eV to 1.22 eV, ε₁ is negative for one polarisation and positive for another, and that is the widest of several such stretches. But to count as hyperbolic it has to be larger in size than ε₂ in both, and no such range is 0.05 eV wide. Within that stretch it comes nearest at 0.79 eV, where ε is 22 + 32i across c and −25 + 36i along c."]}, "run_times": {"this_property": ["r²SCAN single point with independent-particle optics (9 atoms, 539 k-points, 120 bands, k·p interpolation between the k-points): 1.7 min on 4 vCPUs (AMD EPYC)."]}}